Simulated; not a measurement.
{"formula": "FeCo2ZnC", "space_group": "C2/m", "property": "altermagnetism and spin splitting", "method": {"name": "r²SCAN", "program": "dft", "known_error": "Its classing of a given order agreed with a second analysis for all 137 antiferromagnets in our tests, so it is as sure as the calculated order and structure."}, "notes": ["The remaining notes are on the crystal's structure and ground state.", "r²SCAN puts the magnetic metals Cr, Fe and Co too low in energy beside many of their compounds, so one that has been made can seem unstable, most of all where that element is among its competing phases.", "r²SCAN can give a metal moments that are too large, or that the real one lacks, and can choose the wrong order."], "caution": "The crystal's structure or ground state is in some doubt; see the notes after the results.", "structure": {"cell": {"a": 5.321, "b": 5.383, "c": 3.795, "beta": 93.31}, "sites": [["Fe", "2a", 0, 0, 0], ["Co", "4f", 0.25, 0.25, 0.5], ["Zn", "2b", 0, 0.5, 0], ["C", "2c", 0, 0, 0.5]], "relaxed_in": "r²SCAN", "starting_structure": "a calculated one from the Alexandria database"}, "values": {"is_altermagnet": false, "largest_spin_moment_within_a_sphere_μB": 2.2}, "ground_state": {"method": "r²SCAN", "program": "dft", "energy_above_hull_meV_per_atom": 211, "magnetic_order": "antiferromagnetic", "kind_of_order_is_decided_in_this_method": false}, "notes_on_the_results": {"notes": ["In the calculated order, spins are parallel out to 2.62 Å, and opposed in all of the Co–Co pairs at 2.66 Å and in none at 2.69 Å. The real crystal's pattern can be another.", "It isn't an altermagnet, since a translation takes one spin's atoms to the other's, which makes the two spins' bands the same at every k-point. None of the orders that were searched is one.", "The remaining notes are on the crystal's structure and ground state.", "The crystal's relaxation began in space group P4/mmm with 5 atoms in the primitive cell, and didn't keep that symmetry.", "The magnetic order is undecided, since the lowest states are too close to rank with confidence.", "Against the structure on which the magnetic orders were first compared, the lowest one's relaxation strains the crystal by up to 2.9%."]}}